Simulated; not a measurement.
{"step": "cyclo[CH(SiH3)CHCHCHCH]* → (Cp)* + SiH3*", "abbreviations": {"Cp": "cyclopentadienyl, C5H5"}, "face": "hexagonal MoSi₂(10-11)", "about": "Part of a network of reactions for the thermal atomic layer deposition of MoSi2 on itself. The slab was cut from the crystal at rev-vdW-DF2's lattice (a = 4.612, c = 6.600 Å), and is 6.8 Å thick, with its lowest 45% of atoms held and Si outermost. In rev-vdW-DF2 it had the lowest surface energy, by only 0.7%, of 24 endings of 6 low-index faces that aren't polar, each in its smallest cell, at chemical potentials midway between those of the film's equilibria with its two neighbouring solids. In rev-vdW-DF2's tests of this slab with Cl, CO and an adatom, a finer k-mesh than the energies' moved an energy of adsorption by up to 0.02 eV (1.5%), a wider cell (where the site was the same) by 0.02 eV (1.3%), and more held layers by 0.03 eV (2.0%), where the percentages are of those energies' mean size. The solid MoSi2 of a cycle's reactions is the usual form, against which this one's static energy is +0.028 eV an atom in rev-vdW-DF2. The film is taken to be this form of the crystal, though it may grow in another, or be amorphous.", "method": "Plane-wave PAW DFT in our DFT code. rev-vdW-DF2 made the structures and vibrations, from starts that learned potentials proposed, and r²SCAN+rVV10, optB88-vdW and RPBE are single points on those structures. optB88-vdW is close kin to rev-vdW-DF2, so their agreement shows little, and RPBE has no dispersion, so it binds large fragments too weakly. A star marks what is adsorbed. Each fragment is alone in its cell on a clean face, where a film that grows is crowded and rough. Energies are electronic, with no zero-point energy unless they say so. The slab is Mo18Si42, with its lowest 27 atoms held, in a cell of 1.07 nm² by 25 Å, with a dipole correction. Its k-mesh is 2×2 shifted for structures and 3×3 for energies, which are extrapolated from a Gaussian smearing of 0.2 eV. Each energy had a search for lower electronic states. rev-vdW-DF2's also tested for a magnet, and the other methods have spin only where it found one. Wavenumbers are with the slab held still, so by the reduced mass the stretch of a bond to one of its atoms is too low, by up to about half where that atom is much the lighter. Reactants and products are each at their lowest found, and apart, from runs that aren't among those timed here. For a metal complex that any cycle doses, a whole silane, H2, O2, O3 and N2O, that is only among the forms in which it lands from the gas. Free molecules and solids were relaxed in rev-vdW-DF2 too, in cells and meshes of their own, and each method has one cutoff for them and the slab. Atoms count as bonded within 1.22 times the sum of their covalent radii plus 0.1 Å, and hollows of different stacking aren't told apart.", "search": "The learned potential PET-MAD began 18 scans and 40 guesses with the bonds half made, and refined the lowest, which it also tried at 24 other places. Another learned potential climbed from 32 copies of the lowest tops. DFT tried 3 of the lowest paths, and a lower one may exist. Moves between sites and conformers are taken to be faster than the step. One calculator jumped between all these structures, which is the likely cause of any warning on its trajectory's energy.", "known_errors": ["Against 15 barriers of small molecules on Ru, Rh, Ir and NiAl, derived from measurements (three are those of functionals that match molecular beams, one of them RPBE), the mean absolute error was 0.41 eV (46% of the mean size) in rev-vdW-DF2, 0.50 (55%) in r²SCAN+rVV10, 0.35 (39%) in optB88-vdW and 0.16 (18%) in RPBE. On average rev-vdW-DF2 put the 7 from the gas 0.56 eV (77%) too low, the 5 splittings on the surface 0.29 eV (31%) too low and the 3 recombinations 0.28 eV (22%) too high. In rev-vdW-DF2, 29 differences between them of over 0.2 eV (0.87 on average) were 58% off, and 86% had the right sign. So rev-vdW-DF2 missed our pass mark (0.2 eV and 25%, with differences under 50% off and 85% right in sign). RPBE met it. Trends between faces are barely tested. No measured case had a halogen, a precursor or a large ligand, or was on Mo or a silicide.", "A random 162 steps were searched again on PET-MAD alone, about three times as hard and from another seed. In rev-vdW-DF2 its top was over 0.1 eV lower (about 14% of a typical barrier) in 24, and that much higher in 11. Only 10 of the lower ones were converged saddles that lead to the products, and those were at most 0.5 eV lower.", "As a test of the program alone, VASP made r²SCAN+rVV10 single points on the same structures for 1099 steps of smaller fragments without spin. Its barriers differed from our DFT code's by a mean 0.004 eV (0.6% of their mean size), and by at most 0.03."], "outcome": "The top is a saddle that was converged on DFT's forces, with a negative curvature along its mode. DFT relaxations from its two sides gave the structures before and after it. Those could stop at 0.05 eV/Å, so either may be a shelf and no true minimum.", "top_above_the_reactants_eV": {"rev-vdW-DF2": 1.47, "r²SCAN+rVV10": 1.58, "optB88-vdW": 1.51, "RPBE": 1.9, "range": "0.43 eV, 27% of their mean size (0.11 eV without RPBE)"}, "top_above_the_free_molecule_eV": {"rev-vdW-DF2": 0.28, "r²SCAN+rVV10": 0.22, "optB88-vdW": 0.3, "RPBE": 1.69, "range": "1.47 eV, 236% of their mean size (0.08 eV without RPBE)", "signs": "agree"}, "reaction_energy_eV": {"rev-vdW-DF2": -0.23, "r²SCAN+rVV10": -0.3, "optB88-vdW": -0.1, "RPBE": 0.0, "range": "0.30 eV, 190% of their mean size (0.20 eV without RPBE)", "signs": "too near zero to tell"}, "rates": {"about": "By transition-state theory, at kT/h over the highest in free energy of the top and the two sides, with no tunnelling, diffusion or count of equivalent paths. Where two fragments meet, a constant is per site, and is to be multiplied by both coverages. The adsorbate's atoms vibrate harmonically on a rigid slab, with imaginary modes and those under 50 cm⁻¹ raised to that, which understates the entropy of what is loosely bound.", "°C": [200, 300, 400], "forward": {"rev-vdW-DF2_zero_point_change_to_the_top_eV": -0.1, "rev-vdW-DF2_prefactor_over_the_top_at_300_°C_per_s": "1.8e+12", "log10_rate_constant_per_s": {"rev-vdW-DF2": [-2.4, 0.2, 2.1], "r²SCAN+rVV10": [-3.6, -0.8, 1.2], "optB88-vdW": [-2.8, -0.1, 1.8], "RPBE": [-6.9, -3.5, -1.1], "range": [4.5, 3.7, 3.2], "range_without_RPBE": [1.2, 1.0, 0.9]}}, "backward": {"rev-vdW-DF2_zero_point_change_to_the_top_eV": -0.03, "rev-vdW-DF2_prefactor_over_the_top_at_300_°C_per_s": "1.3e+12", "log10_rate_constant_per_s": {"rev-vdW-DF2": [-5.7, -2.6, -0.4], "r²SCAN+rVV10": [-7.6, -4.2, -1.8], "optB88-vdW": [-4.8, -1.8, 0.3], "RPBE": [-7.8, -4.3, -1.9], "range": [3.0, 2.5, 2.2], "range_without_RPBE": [2.8, 2.4, 2.1]}}, "from_the_gas": {"about": "Of an ideal gas that is trapped at every collision, and then either leaves or takes this step, on 15 sites a nm².", "collisions_per_site_and_s_at_10_Pa": [8200.0, 7500.0, 6900.0], "log10_chance_per_collision": {"rev-vdW-DF2": [-8.3, -7.8, -7.4], "r²SCAN+rVV10": [-7.7, -7.2, -6.9], "optB88-vdW": [-8.5, -7.9, -7.5], "RPBE": [-23.3, -20.2, -17.9], "range": [15.6, 13.0, 11.0], "range_without_RPBE": [0.8, 0.7, 0.6]}}}, "in_rev-vdW-DF2": {"apart": {"cyclo[CH(SiH3)CHCHCHCH]*": "C to 1 Si (×2)", "(Cp)*": "C to 1 Si (×2)", "SiH3*": "Si to 1 Mo and 1 Si; H to 1 Mo"}, "along_the_path": {"before": {"eV_against_the_top_on_the_structures_mesh": -1.35, "parting_Si1–C5_Å": 1.9, "bonded": "C to 1 Si (×2)"}, "top": {"eV_against_the_top_on_the_structures_mesh": 0.0, "parting_Si1–C5_Å": 2.38, "bonded": "Si to 1 Si; H to 1 Mo; C to 1 Si (×2)"}, "after": {"eV_against_the_top_on_the_structures_mesh": -1.18, "parting_Si1–C5_Å": 4.01, "bonded": "Si to 1 Si; C to 1 Si (×2)"}}, "at_the_top": {"bonds_to_the_slab_Å": {"Si1–Si(s)": [2.65], "H6–Mo(s)": [2.11], "C7–Si(s)": [2.04], "C13–Si(s)": [2.06]}, "own_bonds_Å": {"Si1–H2": 1.5, "Si1–H3": 1.52, "Si1–H4": 1.5, "Si1–C5": 2.38, "C5–C7": 1.5, "C7–C9": 1.48, "C9–C11": 1.35, "C5–C13": 1.48, "C11–C13": 1.49}, "bader_charge_e": -0.93, "bader_charges_e": {"Si1": 2.01, "C5": -0.2, "C7": -0.48, "C9": -0.03, "C11": -0.05, "C13": -0.45}, "work_function_eV": {"clean": 5.07, "with_it": 4.69}, "d_band_centre_of_the_bonded_atoms_when_clean_eV": -0.1, "largest_move_of_a_slab_atom_Å": 0.79, "wavenumbers_cm-1": "316i 87 109 124 159 192 196 206 270 303 413 489 585 598 713 740 779 785 811 877 895 897 902 947 961 975 999 1043 1088 1189 1207 1250 1324 1522 1980 2080 2107 2695 2963 3019 3107 3127", "structure_Å": "Si1 0.00 0.00 2.09; H2 0.16 -1.18 3.00; H3 1.37 0.65 2.21; H4 -0.90 1.05 2.67; C5 -1.94 -1.04 1.18; H6 -1.59 -0.69 0.18; C7 -1.95 -2.53 1.35; H8 -0.96 -3.02 1.46; C9 -2.93 -2.77 2.43; H10 -3.07 -3.73 2.92; C11 -3.65 -1.64 2.68; H12 -4.48 -1.55 3.38; C13 -3.21 -0.56 1.76; H14 -3.29 0.49 2.07; Si(s) 0.60 0.12 -0.48; Mo(s) -1.79 0.82 -1.27; Si(s) -2.59 -3.29 -0.43; Si(s) -4.57 -0.78 0.24"}}, "notes": ["cyclo[CH(SiH3)CHCHCHCH]* is taken as it lands from the gas, with no full bond from its Si to the slab. A form with one may be much lower, and may be the one in which it lands on another face."], "notes_on_the_results": {"doubts": ["The top moves an atom of the slab by 0.79 Å, so it doesn't simply lie on the face as that was cut."]}, "run_times": ["a search for a fragment's poses with the learned potential PET-MAD (74 atoms): 806 s on 16 vCPUs (AMD EPYC).", "a search for a step's saddles with the learned potential PET-MAD (74 atoms): 2,157 s on 16 vCPUs (Intel Xeon).", "rev-vdW-DF2 search for a saddle and its ends in our DFT code, with the learned potential PET-MAD choosing the steps, 2 runs (74 atoms): 521 to 849 s each on 16 vCPUs (AMD EPYC, Intel Xeon).", "rev-vdW-DF2 relaxation of a slab in our DFT code (60 atoms): 35 s on 16 vCPUs (Intel Xeon).", "rev-vdW-DF2 single point on a slab in our DFT code, with a search for lower electronic states, 3 runs (60 to 74 atoms): 21 to 237 s each on 16 vCPUs (AMD EPYC, Intel Xeon).", "r²SCAN+rVV10 single point on a slab in our DFT code, with a search for lower electronic states, 2 runs (60 to 74 atoms): 94 to 282 s each on 16 vCPUs (Intel Xeon).", "optB88-vdW single point on a slab in our DFT code, with a search for lower electronic states, 2 runs (60 to 74 atoms): 38 s each on 16 vCPUs (AMD EPYC, Intel Xeon).", "RPBE single point on a slab in our DFT code, with a search for lower electronic states, 2 runs (60 to 74 atoms): 33 to 36 s each on 16 vCPUs (AMD EPYC, Intel Xeon).", "searches for saddles and their ends with a learned potential, and not DFT (74 atoms): 28 s on one shared H100.", "rev-vdW-DF2 force constants of an adsorbate by finite differences in our DFT code, 3 runs (74 atoms): 229 to 646 s each on 16 vCPUs (AMD EPYC, Intel Xeon)."]}